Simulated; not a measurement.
{"formula": "CsLaCuO3", "space_group": "C2/m", "property": "effective masses", "method": {"name": "r²SCAN without spin–orbit coupling or phonons, as the bare bands' conductivity masses, averaged over each edge's carriers at 300 K", "program": "The DFT code and BoltzTraP2 26.3.1", "known_error": "We have no test on magnets, whose masses depend strongly on the functional."}, "notes": ["A carrier's mass is the harmonic mean over directions.", "The distance to the next band is the least at one k-point, among the states within 0.1 eV of the edge.", "The masses are averaged over magnetic domains.", "The moments are held in their order, which a real crystal may have lost at 300 K. Another order, even of nearly the same energy, can halve or double a heavy mass.", "Values are capped at 50 mₑ. A heavier mass is only rough, and the interpolation's noise can make it far too light.", "The remaining notes are on the crystal's structure and ground state.", "r²SCAN binds monovalent Cu in oxides too weakly against divalent Cu and the metal, by about 0.1 eV for each Cu atom in our test against measurement. So it makes Cu₂O unstable against CuO and Cu, though the real one is stable.", "r²SCAN can choose the wrong magnetic order, or give one to a crystal that really has none."], "caution": "Some of these results are doubtful; see the notes after them.", "structure": {"cell": {"a": 13.373, "b": 3.981, "c": 8.092, "beta": 104.41}, "sites": [["Cs", "4i", 0.1413, 0, 0.0634], ["La", "4i", 0.1489, 0, 0.5759], ["Cu", "4i", 0.4889, 0, 0.6925], ["O", "4i", 0.0104, 0, 0.3165], ["O", "4i", 0.3383, 0, 0.6208], ["O", "4i", 0.3633, 0, 0.2483]], "relaxed_in": "r²SCAN", "starting_structure": "a calculated one from the Alexandria database"}, "values": {"electron_mass_mₑ": 1.9, "electron_masses_by_direction_mₑ": {"along b": 0.65, "at 2° from the normal to the bc plane": 20, "at 2° from c": "over 50"}, "electron_density_of_states_mass_mₑ": 6.8, "effective_density_of_conduction_states_at_300_K_per_cm3": 4.5e+20, "distance_to_the_next_conduction_band_of_its_spin_eV": 0.0, "hole_mass_mₑ": 0.83, "hole_masses_by_direction_mₑ": {"along b": 0.29, "at 3° from the normal to the bc plane": 11, "at 3° from c": "over 50"}, "hole_density_of_states_mass_mₑ": 5.3, "effective_density_of_valence_states_at_300_K_per_cm3": 3e+20, "distance_to_the_next_valence_band_of_its_spin_eV": 0.0}, "ground_state": {"method": "r²SCAN", "program": "dft", "energy_above_hull_meV_per_atom": 16, "magnetic_order": "antiferromagnetic"}, "notes_on_the_results": {"notes": ["Electrons: 0.65 mₑ along b, 20.3 at 2° from the normal to the bc plane and 150 at 2° from c, with a harmonic mean of 1.87. Their density-of-states mass, with all bands and valleys, is 6.84 mₑ. At the edge's own wavevector, the next band of its spin lies 0.03 eV higher. Among the states within 0.1 eV of the edge, that vertical distance falls to zero.", "Holes: 0.29 mₑ along b, 11.3 at 3° from the normal to the bc plane and 72 at 3° from c, with a harmonic mean of 0.83. Their density-of-states mass, with all bands and valleys, is 5.28 mₑ. Two bands of one spin meet at the edge, to within 5 meV.", "The gap of these bands, 1.12 eV, is well under HSE06's, 3.04, but HSE06 can overstate the gaps of such compounds, so either may be the nearer.", "The magnetic cell is twice as large as the crystal's primitive cell. That folds the bands, so the next band can be the same one, brought from another wavevector.", "The remaining notes are on the crystal's structure and ground state.", "Without a U, the gap in r²SCAN of a compound with moments on an open d shell can be several times too narrow."]}, "run_times": {"this_property": ["r²SCAN single point with band energies, 6 runs (24 atoms, 100 k-points, spin-polarised): from 28 s (bands at 1 k-point) to 3.0 min (bands at 297 k-points) on 16 vCPUs (Intel Xeon), summing to 12 min.", "BoltzTraP2, band interpolation and Boltzmann transport (24 atoms, 8 bands, 593 irreducible k-points): 7 s on 4 vCPUs (Intel Xeon).", "Together these used 3.1 vCPU-hours."]}}